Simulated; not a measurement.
{"property": "core-level binding energies and their shifts (XPS)", "surface": "bare RuAl(110)", "species": "COS (carbonyl sulfide), after a reaction on the surface. It is split into CO (bonded to the surface's Ru) and S (bonded to the surface's Al and Ru). Within the adsorbate 1 S–C bond opened.", "structure_from": "r²SCAN+rVV10 in our DFT code relaxed it, after a search with a learned potential. That search was for the whole adsorbate and met this product on the way, so other products may lie lower, and the barrier to it wasn't calculated. In that functional it lies at -4.28 eV from the clean slab and the free adsorbate.", "series": ["Core levels of the products of the adsorption of COS on bare silicides and aluminides, changing the compound"], "slab": "The slab was cut from the bulk crystal, with 4 atomic layers. The lowest 2 are held at the bulk's places. Here its cell has 32 Ru, 32 Al, O, C and S in all, on 1.00 nm², which makes 1.00 of the added species per nm².", "definition": "A binding energy is the energy that takes one electron out of that atom's core shell, with the other electrons relaxed and the nuclei held, as in the main line of an X-ray photoelectron spectrum (XPS). It counts from the Fermi level. For a shift from a gas, the clean face's work function is added. A shift is this line less the other, so that a positive one is a higher binding energy. Its initial-state part is the change in the depth of the shell's Kohn–Sham level without a hole, and its final-state part is the rest, which is negative where the hole is better screened. Satellites, multiplets and vibrations are left out.", "method": "Plane-wave PAW DFT in VASP 6.6.1, in r²SCAN, RPBE and PBEsol, all on that one structure, with a cutoff of 450 eV, real-space projectors, Gaussian smearing of 0.15 eV, a Γ-centred 3×3 mesh, and the Coulomb kernel cut off across the vacuum. The PAW files are Ru, Al_GW, O, C and S_GW. Each energy is the difference of two self-consistent total energies, with and without the hole (ΔSCF). The hole is spherical and has no spin, and the rest of the core is frozen. The runs have no spin. The electron goes to the Fermi level. Our own classical correction, for a charge and its mirror image with the calculated dipole, takes out the repulsion of the hole's periodic images. Charges are Bader's, from critic2, and count the hole's own. They're only a rough guide to a shift, since a hole makes its atom's basin swell, and the border between two atoms of one element moves easily. So a species' gain of Bader electrons overstates what the hole draws from the slab, most of all where its atom is bonded to the surface. A bond here is a distance within about 0.4 Å of the sum of two covalent radii.", "scale": "The calculation gives only differences, so each functional is made to match one measured line of each element, which no shift depends on: S 2p3/2 at 170.2 eV in H2S gas (as given by Jolly, 1980); C 1s at 290.84 eV in CH4 gas (as given by Wang and Chong, 2025); O 1s at 539.9 eV in H2O gas (as given by Ozaki et al., 2016); Ru 3d5/2 at 280 eV from the Fermi level in ruthenium (as given by the X-Ray Data Booklet); Al 2p3/2 at 72.7 eV from the Fermi level in aluminium (as given by Preobrajenski et al., 2021).", "known_errors": "Our lab check was on faces of metals, clean and with atoms or small molecules. r²SCAN missed 19 measured shifts of the substrate's own top atoms by 0.07 eV on average, or 20% of their mean size (RPBE by 0.06 eV and PBEsol by 0.06 eV), and by 0.1 at most, and had the right sign in 15 of the 15 of 0.2 eV or more. It missed 34 binding energies by 0.20 eV on average, or 0.05% (RPBE by 0.26 eV and PBEsol by 0.27 eV), and by 0.7 at most. In a change of those from one species or surface to another it missed by 0.29 eV, or 23% of the changes' mean size. That met our own marks. It had no case like this one, with such a species on this sort of substrate, so these values' errors may be larger. The scale of Ru and Al is set in a metallic crystal, and carries over to other materials less well. On such scales r²SCAN's binding energies of gases were off from measurements by -0.1 to +0.1 eV for Sn, -1.2 to -0.3 eV for Ti, -1.1 to -0.3 eV for Cr, +0.3 to +0.4 eV for Fe and +0.2 to +0.9 eV for Co (at most 0.3%), and no other element was tested. A distance between such a line and another element's has that error too, and shifts between like compounds should be surer. On the molecules by which we chose the PAW files, r²SCAN's shifts differed on average from those of all-electron PySCF, whose whole core relaxes, by 0.29 eV for S (6%; 6 molecules; 0.05 eV in the final-state part alone), 0.05 eV for C (1%; 10 molecules; 0.03 eV in the final-state part alone), 0.03 eV for O (2%; 8 molecules; 0.05 eV in the final-state part alone), 0.34 eV for Ru (5%; 3 molecules; 0.07 eV in the final-state part alone) and 0.15 eV for Al (6%; 6 molecules; 0.09 eV in the final-state part alone). In tests on Al, Cu or Ru, a line moved by 0.02 eV on average and 0.07 at most with the holes twice as far apart, at the same coverage (6 holes, in PBEsol); by 0.01 eV on average and 0.02 at most with a finer k-mesh (6 holes, in PBEsol); by 0.04 eV on average and 0.14 at most with a cutoff of 600 eV and exact projectors (6 holes, in r²SCAN). At the top of a tall species the holes' distance moved one by 0.11 eV. No thicker slab of a metal was tested. No shift of a surface species from a free molecule was checked against measurements, and such a one also has the error of the face's vacuum level. The lines are for this coverage, and include the field of the species in the other cells. In three PBEsol tests outside metals, a quarter of the coverage moved a line by 0.14 to 0.37 eV, or 14 to 27% of the species' change to the vacuum level. A line also depends on its structure: bonds 0.02 Å shorter moved one molecule's Hf 4f by 0.22 eV.", "substrate": {"about": "Its own lines are of a hole in a supercell of 128 atoms of the bulk crystal, at the slab's calculated lattice. The scales' crystals have lattices of their own, so even a pure metal's line can differ a little from the one that sets its scale.", "binding_energy_eV": {"Ru 3d5/2": {"r²SCAN": 278.67, "RPBE": 278.71, "PBEsol": 278.68}, "Al 2p3/2": {"r²SCAN": 71.62, "RPBE": 71.71, "PBEsol": 71.67}}, "clean_face's_work_function_eV": {"r²SCAN": 4.75, "RPBE": 4.58, "PBEsol": 4.8}, "work_function_with_the_species_in_r²SCAN_eV": 5.19}, "lines": [{"line": "S 2p3/2", "atom": "S1", "which_is": "S, bonded to 2 Ru and Al of the surface", "atoms_like_it_with_itself": 1, "bond_lengths_ang": {"surface Ru": [2.26, 2.27], "surface Al": [2.38]}, "height_over_the_clean_face's_outermost_heavy_atom_ang": 1.7, "binding_energy_eV": {"r²SCAN": 161.31, "RPBE": 161.4, "PBEsol": 161.5}, "shifts": [{"from": "free COS's S bonded to C", "eV": {"r²SCAN": -4.63, "RPBE": -4.59, "PBEsol": -4.4}, "initial-state_part_in_r²SCAN_eV": -0.2, "final-state_part_in_r²SCAN_eV": -4.43}], "in_r²SCAN": {"bader_charge_without_and_with_the_hole_e": [-0.75, -0.62], "species'_gain_of_bader_electrons_with_the_hole": 0.89, "correction_for_the_hole's_images_already_included_eV": 0.0}}, {"line": "C 1s", "atom": "C2", "which_is": "C in CO, bonded to O, and to Ru of the surface", "atoms_like_it_with_itself": 1, "bond_lengths_ang": {"O": [1.15], "surface Ru": [1.87]}, "height_over_the_clean_face's_outermost_heavy_atom_ang": 2.0, "binding_energy_eV": {"r²SCAN": 285.65, "RPBE": 285.52, "PBEsol": 285.72}, "shifts": [{"from": "free COS's C bonded to O and S", "eV": {"r²SCAN": -5.0, "RPBE": -4.93, "PBEsol": -4.71}, "initial-state_part_in_r²SCAN_eV": -1.34, "final-state_part_in_r²SCAN_eV": -3.66}], "in_r²SCAN": {"bader_charge_without_and_with_the_hole_e": [0.89, 0.21], "species'_gain_of_bader_electrons_with_the_hole": 1.08, "correction_for_the_hole's_images_already_included_eV": 0.0}}, {"line": "O 1s", "atom": "O3", "which_is": "O in CO, bonded to C", "atoms_like_it_with_itself": 1, "bond_lengths_ang": {"C": [1.15]}, "height_over_the_clean_face's_outermost_heavy_atom_ang": 3.1, "binding_energy_eV": {"r²SCAN": 531.7, "RPBE": 531.7, "PBEsol": 531.79}, "shifts": [{"from": "free COS's O bonded to C", "eV": {"r²SCAN": -3.98, "RPBE": -3.99, "PBEsol": -3.82}, "initial-state_part_in_r²SCAN_eV": -0.77, "final-state_part_in_r²SCAN_eV": -3.21}], "in_r²SCAN": {"bader_charge_without_and_with_the_hole_e": [-1.16, -0.73], "species'_gain_of_bader_electrons_with_the_hole": 0.95, "correction_for_the_hole's_images_already_included_eV": -0.02}}, {"line": "Ru 3d5/2", "atom": "Ru4", "which_is": "surface Ru bonded to 6 Al and 4 Ru, and to S of the species", "atoms_like_it_with_itself": 2, "bond_lengths_ang": {"Al": [2.53, 2.61, 2.61, 2.63, 2.64, 2.7], "Ru": [2.88, 2.99, 3.0, 3.06], "species S": [2.26]}, "height_over_the_clean_face's_outermost_heavy_atom_ang": 0.1, "binding_energy_eV": {"r²SCAN": 278.99, "RPBE": 279.0, "PBEsol": 278.98}, "shifts": [{"from": "the substrate's own line", "eV": {"r²SCAN": 0.32, "RPBE": 0.3, "PBEsol": 0.3}, "initial-state_part_in_r²SCAN_eV": 0.4, "final-state_part_in_r²SCAN_eV": -0.08}], "in_r²SCAN": {"bader_charge_without_and_with_the_hole_e": [-1.37, -1.31], "correction_for_the_hole's_images_already_included_eV": 0.0}}, {"line": "Al 2p3/2", "atom": "Al5", "which_is": "surface Al bonded to 6 Ru and 3 Al, and to S of the species", "atoms_like_it_with_itself": 1, "bond_lengths_ang": {"Ru": [2.53, 2.55, 2.55, 2.57, 2.7, 2.7], "Al": [2.91, 2.98, 3.01], "species S": [2.38]}, "height_over_the_clean_face's_outermost_heavy_atom_ang": 0.0, "binding_energy_eV": {"r²SCAN": 72.32, "RPBE": 72.38, "PBEsol": 72.35}, "shifts": [{"from": "the substrate's own line", "eV": {"r²SCAN": 0.7, "RPBE": 0.67, "PBEsol": 0.68}, "initial-state_part_in_r²SCAN_eV": 0.79, "final-state_part_in_r²SCAN_eV": -0.09}], "in_r²SCAN": {"bader_charge_without_and_with_the_hole_e": [1.94, 0.68], "correction_for_the_hole's_images_already_included_eV": 0.0}}, {"line": "Ru 3d5/2", "atom": "Ru6", "which_is": "surface Ru bonded to 6 Al and 4 Ru, and to C of the species", "atoms_like_it_with_itself": 1, "bond_lengths_ang": {"Al": [2.53, 2.55, 2.58, 2.6, 2.68, 2.69], "Ru": [3.0, 3.01, 3.03, 3.09], "species C": [1.87]}, "height_over_the_clean_face's_outermost_heavy_atom_ang": 0.1, "binding_energy_eV": {"r²SCAN": 279.27, "RPBE": 279.27, "PBEsol": 279.22}, "shifts": [{"from": "the substrate's own line", "eV": {"r²SCAN": 0.61, "RPBE": 0.57, "PBEsol": 0.54}, "initial-state_part_in_r²SCAN_eV": 0.46, "final-state_part_in_r²SCAN_eV": 0.15}], "in_r²SCAN": {"bader_charge_without_and_with_the_hole_e": [-1.52, -1.46], "correction_for_the_hole's_images_already_included_eV": 0.0}}], "agreement_of_the_functionals": {"shifts_whose_sign_they_agree_on": 6, "shifts_whose_sign_they_disagree_on": 0, "their_mean_span": "0.14 eV, or 5% of the shifts' mean size"}, "clean_face's_top_atoms'_binding_energies_in_r²SCAN_eV": ["Ru bonded to 6 Al and 4 Ru, 0.0 Å deep: 278.53", "Al bonded to 6 Ru and 4 Al, 0.0 Å deep: 71.71", "Al bonded to 8 Ru and 6 Al, 2.1 Å deep: 71.68", "Ru bonded to 8 Al and 6 Ru, 2.1 Å deep: 278.81"], "structure": {"about": "In Å, with z along the outward normal. The atoms with lines are numbered, and the rest of the species and the slab's nearest atoms follow.", "cell_ang": [[11.907, 0.0, 0.0], [-5.954, 8.42, 0.0], [0.0, 0.0, 20.0]], "atoms": ["S1 0.00 0.00 0.00", "C2 1.47 -3.42 0.30", "O3 1.47 -3.24 1.44", "Ru4 1.51 0.51 -1.60", "Al5 -0.02 -1.73 -1.65", "Ru6 1.46 -3.77 -1.54", "Ru -1.55 0.49 -1.59", "Al 2.93 2.61 -1.67", "Ru 1.46 -1.60 -3.73", "Ru -1.54 -3.77 -1.68", "Al 2.98 -5.81 -1.66", "Ru -1.51 -1.60 -3.74", "Al -0.03 -5.88 -1.65", "Al 2.96 -1.66 -1.67", "Al -0.02 2.62 -1.70", "Al -0.03 0.49 -3.73", "Al 2.98 0.49 -3.80", "Al -0.03 -3.72 -3.77", "Al 2.96 -3.72 -3.76", "Ru 4.39 0.49 -1.67", "Ru 1.46 2.58 -3.76", "Ru 1.46 -5.81 -3.75", "Al -3.03 -1.65 -1.68", "Ru 4.48 -3.72 -1.69"]}, "run_times": ["the ground state of a slab in VASP, in PBEsol and then RPBE and then r²SCAN (67 atoms): 1,016 s on 16 vCPUs (Intel Xeon).", "a core hole of a slab in VASP, in PBEsol and then RPBE and then r²SCAN, 6 runs (67 atoms): 755 to 1,176 s each on 16 vCPUs (AMD EPYC, Intel Xeon)."]}